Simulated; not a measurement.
{"formula": "Y3CrB7", "space_group": "Cmcm", "property": "electric field gradients and quadrupole couplings", "method": {"name": "r²SCAN", "program": "dft", "known_error": "In our tests on 74 crystals, none a known magnet or with a U, 83 quadrupole couplings lay typically 10% from the measured ones, but small ones can be far off, and in four salts with nearly degenerate d orbitals Fe's Mössbauer splittings were mostly 1.6 to 3 times too large."}, "notes": ["The gradients are for atoms at rest. Vzz is the tensor's principal value of largest size. A coupling is the size of eQVzz/h, for the isotope's tabulated quadrupole moment Q (Stone, IAEA, INDC(NDS)-0833, 2021). A site's number counts its element's sites in the structure's order.", "The gradients are those of the magnetic state, whose order, uneven filling of the orbitals or slight distortion can give a site a gradient or an asymmetry that the structure's symmetry forbids. Where it makes a site's atoms differ, the largest is given. An NQR line leaves out the hyperfine field of that order, which would split it.", "The remaining notes are on the crystal's structure and ground state.", "r²SCAN can give a metal moments that are too large, or that the real one lacks, and can choose the wrong order."], "caution": "Some of these results are doubtful; see the notes after them.", "values": {"sites": {"Y1": {"Vzz_1e21_V_per_m2": 5.92, "asymmetry": 0.61}, "Y2": {"Vzz_1e21_V_per_m2": 3.42, "asymmetry": 0.92}, "Cr": {"Vzz_1e21_V_per_m2": 1.62, "asymmetry": 0.26, "isotope": "53Cr", "quadrupole_coupling_size_MHz": 5.89, "highest_NQR_line_MHz": 2.98}, "B1": {"Vzz_1e21_V_per_m2": -0.47, "asymmetry": 0.85, "Vzz_axis": "along c", "isotope": "11B", "quadrupole_coupling_size_MHz": 0.465, "highest_NQR_line_MHz": 0.259}, "B2": {"Vzz_1e21_V_per_m2": 0.36, "asymmetry": 0.36, "Vzz_axis": "along a", "isotope": "11B", "quadrupole_coupling_size_MHz": 0.356, "highest_NQR_line_MHz": 0.182}, "B3": {"Vzz_1e21_V_per_m2": -0.21, "asymmetry": 0.43, "Vzz_axis": "at 34° to its shortest bond (to B)", "isotope": "11B", "quadrupole_coupling_size_MHz": 0.21, "highest_NQR_line_MHz": 0.108}, "B4": {"Vzz_1e21_V_per_m2": -0.37, "asymmetry": 0.44, "Vzz_axis": "towards a neighbouring B", "isotope": "11B", "quadrupole_coupling_size_MHz": 0.361, "highest_NQR_line_MHz": 0.186}}}, "structure": {"cell": {"a": 3.456, "b": 15.829, "c": 9.361}, "sites": [["Y", "4c", 0, 0.2424, 0.25], ["Y", "8f", 0, 0.1054, 0.5602], ["Cr", "4c", 0, 0.0535, 0.25], ["B", "4c", 0, 0.4595, 0.25], ["B", "8f", 0, 0.2732, 0.5329], ["B", "8f", 0, 0.3694, 0.6512], ["B", "8f", 0, 0.4788, 0.5966]], "relaxed_in": "r²SCAN", "starting_structure": "a calculated one from the Alexandria database"}, "ground_state": {"method": "r²SCAN", "program": "dft", "energy_above_hull_meV_per_atom": 0, "magnetic_order": "antiferromagnetic"}, "notes_on_the_results": {"notes": ["By Löwdin's projections, B1's p orbital along the axis of Vzz holds 0.86 electrons, and the two across it 0.90 each on average; B2's p orbital along the axis of Vzz holds 0.80 electrons, and the two across it 0.88 each on average; B4's p orbital along the axis of Vzz holds 0.86 electrons, and the two across it 0.86 each on average. These counts move charge from anions to cations, so they compare only between sites with like neighbours, and to about 0.03 electron. In our tests an imbalance of under 0.2 electron followed the gradient poorly.", "At Y1, Y2 and Cr, a coarser mesh of k-points may change the gradient by up to a quarter, or by 0.04 × 10²¹ V/m² where it is small.", "Where the asymmetry is near 1, Vzz's sign and axis say little."]}, "run_times": {"this_property": ["r²SCAN single point with electric field gradients, 2 runs (44 atoms, spin-polarised): 96 s (108 k-points) and 2.5 min (216 k-points) on 16 vCPUs (AMD EPYC).", "r²SCAN single point (44 atoms, 216 k-points, spin-polarised): 4.2 min on 16 vCPUs (AMD EPYC).", "Together these used 2.2 vCPU-hours."]}}